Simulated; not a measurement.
{"step": "Ti(N(CH3)2)2Cl* → Ti(N(CH3)2)2* + Cl*", "face": "γ-TiAl(110)", "about": "Part of a network of reactions for the thermal atomic layer deposition of TiAl on itself. The slab was cut from the crystal at rev-vdW-DF2's lattice (a = 2.808, c = 4.064 Å), and is 8.4 Å thick, with its lowest 57% of atoms held and Al outermost. Its indices are those of the usual four-atom cell, whose a is √2 times that one. In rev-vdW-DF2 it had the lowest surface energy, by only 1 to 3%, of 8 endings of 5 low-index faces that aren't polar, each in its smallest cell, at chemical potentials midway between those of the film's equilibria with its two neighbouring solids. In rev-vdW-DF2's tests of this slab with Cl, CO and an adatom, a finer k-mesh than the energies' moved an energy of adsorption by up to 0.02 eV (1.3%), a wider cell (where the site was the same) by 0.02 eV (1.4%), and more held layers by 0.09 eV (6.0%), where the percentages are of those energies' mean size. The film is taken to be this form of the crystal, though it may grow in another, or be amorphous. The clean slab has no moment in rev-vdW-DF2, but r²SCAN+rVV10 has a magnetic state that is 5 meV an atom lower, which isn't used.", "method": "Plane-wave PAW DFT in our DFT code. rev-vdW-DF2 made the structures and vibrations, from starts that learned potentials proposed, and r²SCAN+rVV10, optB88-vdW and RPBE are single points on those structures. optB88-vdW is close kin to rev-vdW-DF2, so their agreement shows little, and RPBE has no dispersion, so it binds large fragments too weakly. A star marks what is adsorbed. Each fragment is alone in its cell on a clean face, where a film that grows is crowded and rough. Energies are electronic, with no zero-point energy unless they say so. The slab is Al48Ti36, with its lowest 48 atoms held, in a cell of 1.37 nm² by 25 Å, with a dipole correction. Its k-mesh is 2×2 shifted for structures and 3×3 for energies, which are extrapolated from a Gaussian smearing of 0.2 eV. Each energy had a search for lower electronic states. rev-vdW-DF2's also tested for a magnet, and the other methods have spin only where it found one. Wavenumbers are with the slab held still, so by the reduced mass the stretch of a bond to one of its atoms is too low, by up to about half where that atom is much the lighter. Reactants and products are each at their lowest found, and apart, from runs that aren't among those timed here. Atoms count as bonded within 1.22 times the sum of their covalent radii plus 0.1 Å, and hollows of different stacking aren't told apart.", "search": "The learned potential PET-MAD began 18 scans and 40 guesses with the bonds half made, and refined the lowest, which it also tried at 24 other places. Another learned potential climbed from 32 copies of the lowest tops. DFT tried 5 of the lowest paths, and a lower one may exist. Moves between sites and conformers are taken to be faster than the step. One calculator jumped between all these structures, which is the likely cause of any warning on its trajectory's energy.", "known_errors": ["Against 15 barriers of small molecules on Ru, Rh, Ir and NiAl, derived from measurements (three are those of functionals that match molecular beams, one of them RPBE), the mean absolute error was 0.41 eV (46% of the mean size) in rev-vdW-DF2, 0.50 (55%) in r²SCAN+rVV10, 0.35 (39%) in optB88-vdW and 0.16 (18%) in RPBE. On average rev-vdW-DF2 put the 7 from the gas 0.56 eV (77%) too low, the 5 splittings on the surface 0.29 eV (31%) too low and the 3 recombinations 0.28 eV (22%) too high. In rev-vdW-DF2, 29 differences between them of over 0.2 eV (0.87 on average) were 58% off, and 86% had the right sign. So rev-vdW-DF2 missed our pass mark (0.2 eV and 25%, with differences under 50% off and 85% right in sign). RPBE met it. Trends between faces are barely tested. No measured case had a halogen, a precursor or a large ligand, or was on Mo or a silicide.", "In all 26 whole reactions that were checked against tabulated enthalpies (of metal halides, carbonyls and RuO₄), all four methods put the way from the gaseous precursor to the film too far uphill, by a mean 1.6 to 1.9 eV a molecule (47% to 57% of the mean size). Their spread doesn't show this error, and how it's shared among the steps is unknown.", "A random 162 steps were searched again on PET-MAD alone, about three times as hard and from another seed. In rev-vdW-DF2 its top was over 0.1 eV lower (about 14% of a typical barrier) in 24, and that much higher in 11. Only 10 of the lower ones were converged saddles that lead to the products, and those were at most 0.5 eV lower.", "As a test of the program alone, VASP made r²SCAN+rVV10 single points on the same structures for 1099 steps of smaller fragments without spin. Its barriers differed from our DFT code's by a mean 0.004 eV (0.6% of their mean size), and by at most 0.03."], "outcome": "The top is a saddle that was converged on DFT's forces, with a negative curvature along its mode. DFT relaxations from its two sides gave the structures before and after it. Those could stop at 0.05 eV/Å, so either may be a shelf and no true minimum.", "top_above_the_reactants_eV": {"rev-vdW-DF2": 0.52, "r²SCAN+rVV10": 0.65, "optB88-vdW": 0.52, "RPBE": 0.42, "range": "0.23 eV, 44% of their mean size (0.13 eV without RPBE)"}, "reaction_energy_eV": {"rev-vdW-DF2": 0.46, "r²SCAN+rVV10": 0.55, "optB88-vdW": 0.51, "RPBE": 0.38, "range": "0.17 eV, 36% of their mean size (0.09 eV without RPBE)", "signs": "agree"}, "rates": {"about": "By transition-state theory, at kT/h over the highest in free energy of the top and the two sides, with no tunnelling, diffusion or count of equivalent paths. Where two fragments meet, a constant is per site, and is to be multiplied by both coverages. The adsorbate's atoms vibrate harmonically on a rigid slab, with imaginary modes and those under 50 cm⁻¹ raised to that, which understates the entropy of what is loosely bound.", "°C": [200, 300, 400], "forward": {"rev-vdW-DF2_zero_point_change_to_the_top_eV": -0.04, "rev-vdW-DF2_prefactor_over_the_top_at_300_°C_per_s": "9.8e+12", "log10_rate_constant_per_s": {"rev-vdW-DF2": [7.8, 8.8, 9.4], "r²SCAN+rVV10": [6.5, 7.7, 8.5], "optB88-vdW": [7.8, 8.8, 9.4], "RPBE": [8.9, 9.7, 10.2], "range": [2.4, 2.0, 1.7], "range_without_RPBE": [1.3, 1.1, 0.9]}}, "backward": {"rev-vdW-DF2_zero_point_change_to_the_top_eV": 0.02, "rev-vdW-DF2_prefactor_over_the_top_at_300_°C_per_s": "4.2e+12", "log10_rate_constant_per_s": {"rev-vdW-DF2": [11.7, 11.9, 12.0], "r²SCAN+rVV10": [11.4, 11.6, 11.8], "optB88-vdW": [12.3, 12.3, 12.4], "RPBE": [11.9, 12.1, 12.2], "range": [0.9, 0.7, 0.6], "range_without_RPBE": [0.9, 0.7, 0.6]}}}, "in_rev-vdW-DF2": {"apart": {"Ti(N(CH3)2)2Cl*": "Ti to 4 Al and 1 Ti; N to 1 Al (×2)", "Ti(N(CH3)2)2*": "Ti to 4 Al and 1 Ti; N to 1 Al (×2)", "Cl*": "Cl to 2 Al"}, "along_the_path": {"before": {"eV_against_the_top_on_the_structures_mesh": -0.43, "parting_Ti1–Cl20_Å": 2.42, "bonded": "Ti to 4 Al and 1 Ti; N to 1 Al (×2); Cl to 1 Al"}, "top": {"eV_against_the_top_on_the_structures_mesh": 0.0, "parting_Ti1–Cl20_Å": 3.4, "bonded": "Ti to 4 Al and 1 Ti; N to 1 Al (×2); Cl to 2 Al"}, "after": {"eV_against_the_top_on_the_structures_mesh": -0.22, "parting_Ti1–Cl20_Å": 4.86, "bonded": "Ti to 4 Al and 1 Ti; N to 1 Al (×2); Cl to 1 Al"}}, "at_the_top": {"bonds_to_the_slab_Å": {"Ti1–Ti(s)": [2.6], "Ti1–Al(s)": [2.78, 2.8, 2.82, 2.87], "N6–Al(s)": [2.01], "N15–Al(s)": [2.01], "Cl20–Al(s)": [2.45, 2.58]}, "own_bonds_Å": {"Ti1–N6": 2.11, "C2–N6": 1.48, "N6–C7": 1.48, "Ti1–N15": 2.13, "C11–N15": 1.48, "N15–C16": 1.48}, "bader_charge_e": -1.35, "bader_charges_e": {"Ti1": 1.06, "C2": 0.31, "N6": -1.36, "C7": 0.27, "C11": 0.29, "N15": -1.36, "C16": 0.29, "Cl20": -0.85}, "work_function_eV": {"clean": 4.29, "with_it": 3.69}, "d_band_centre_of_the_bonded_atoms_when_clean_eV": 1.13, "moment_of_the_cell_μB": 0.45, "largest_move_of_a_slab_atom_Å": 0.2, "wavenumbers_cm-1": "63i 52 64 79 94 100 120 126 152 180 185 192 200 203 226 229 253 256 292 305 368 383 474 486 878 886 1016 1024 1061 1069 1085 1096 1120 1122 1197 1203 1382 1383 1407 1409 1411 1414 1426 1431 1434 1436 1450 1452 2862 2875 2878 2886 2913 2921 2928 2934 2943 2971 3008 3020", "structure_Å": "Ti1 0.00 0.00 1.32; C2 -2.67 -0.74 2.93; H3 -3.28 0.00 2.39; H4 -2.31 -0.27 3.87; H5 -3.33 -1.59 3.20; N6 -1.55 -1.20 2.10; C7 -0.81 -2.27 2.80; H8 -0.53 -1.94 3.82; H9 0.10 -2.55 2.24; H10 -1.42 -3.19 2.90; C11 1.33 2.35 2.83; H12 2.26 2.92 3.03; H13 0.86 2.13 3.81; H14 0.65 2.98 2.26; N15 1.65 1.11 2.10; C16 2.60 0.32 2.92; H17 3.51 0.92 3.14; H18 2.91 -0.59 2.40; H19 2.14 0.04 3.89; Cl20 -2.03 2.61 2.10; Ti(s) -0.02 -0.05 -1.29; Al(s) -2.08 -1.49 0.18; Al(s) 2.06 -1.47 -0.03; Al(s) -2.10 1.35 0.00; Al(s) 2.15 1.35 0.17; Al(s) -2.03 4.16 0.04"}}, "doubts": ["Some of these results are doubtful; see the notes after them."], "notes_on_the_results": {"doubts": ["Ti(N(CH3)2)2* has a moment, but r²SCAN+rVV10 would make the whole slab a magnet. So that method ran without spin, and its energy includes rev-vdW-DF2's change with spin, of -0.01 eV.", "Ti(N(CH3)2)2* has a moment in RPBE that differs from rev-vdW-DF2's by over 2 μB, so that energy may include the slab's own magnetism.", "The top has a moment, but r²SCAN+rVV10 would make the whole slab a magnet. So that method ran without spin, and its energy includes rev-vdW-DF2's change with spin, of -0.04 eV.", "The top has a moment in RPBE that differs from rev-vdW-DF2's by over 2 μB, so that energy may include the slab's own magnetism."]}, "run_times": ["a search for a fragment's poses with the learned potential PET-MAD (104 atoms): 621 s on 16 vCPUs (AMD EPYC).", "a search for a step's saddles with the learned potential PET-MAD (104 atoms): 1,610 s on 16 vCPUs (AMD EPYC).", "rev-vdW-DF2 search for a saddle and its ends in our DFT code, with the learned potential PET-MAD choosing the steps, 2 runs (104 atoms): 726 to 5,228 s each on 16 vCPUs (AMD EPYC).", "rev-vdW-DF2 relaxation of a slab in our DFT code (84 atoms): 24 s on 16 vCPUs (AMD EPYC).", "rev-vdW-DF2 single point on a slab in our DFT code, with a search for lower electronic states, 3 runs (84 to 104 atoms): 22 to 260 s each on 16 vCPUs (AMD EPYC).", "r²SCAN+rVV10 single point on a slab in our DFT code, with a search for lower electronic states, 2 runs (84 to 104 atoms): 85 to 376 s each on 16 vCPUs (AMD EPYC, Intel Xeon).", "optB88-vdW single point on a slab in our DFT code, with a search for lower electronic states (84 atoms): 35 s on 16 vCPUs (AMD EPYC).", "RPBE single point on a slab in our DFT code, with a search for lower electronic states (84 atoms): 26 s on 16 vCPUs (AMD EPYC).", "searches for saddles and their ends with a learned potential, and not DFT (104 atoms): 28 s on one shared H100.", "rev-vdW-DF2 single point on a slab in our DFT code, with a search for lower electronic states (104 atoms): 396 s on 32 vCPUs (Intel Xeon).", "optB88-vdW single point on a slab in our DFT code, with a search for lower electronic states (104 atoms): 486 s on 32 vCPUs (Intel Xeon).", "RPBE single point on a slab in our DFT code, with a search for lower electronic states (104 atoms): 930 s on 32 vCPUs (Intel Xeon).", "rev-vdW-DF2 force constants of an adsorbate by finite differences in our DFT code, 4 runs (104 atoms): 610 to 1,773 s each on 16 vCPUs (AMD EPYC, Intel Xeon)."]}